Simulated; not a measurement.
{"formula": "Ba2LuNbO6", "space_group": "Fm-3m", "property": "orbital make-up of the electronic states", "method": {"name": "r²SCAN, with Löwdin's projections of the states", "program": "our DFT code", "known_error": "In our tests on 61 crystals, our DFT code and VASP agreed within 0.05 eV on a centre and 1 point on a share nine times in ten, but another choice of orbitals often changes a share by 10 to 60% of itself, and typically moves a centre by 0.1 eV, or by 0.3 for an early metal's d and 0.7 for a metal's p."}, "notes": ["Our DFT code projects the states on free atoms' orbitals, made orthogonal by Löwdin's method, and our own script averages over energy, so counts and shares are approximate.", "A shell's centre is the mean energy of the middle 80% of its filled states, over all its element's atoms, and its marks are the means around their 10% and 90% points. Its count includes its share of the bonds, so a formally empty shell has one too.", "What a shell has below the lowest energy that is counted, as in the 2s bands of N, O and F, is left out, so its count can be short.", "Energies are from the valence-band top, and states are counted down to −12 eV, or −17 for Ba 5p. A shell may have gaps between its marks, so its centre is a mean and needn't be a level. Weight in a distant band can pull a mark far out, and the centre too.", "The shares of the highest filled and the lowest empty state are means over any states that are degenerate with them. Those within 0.3 eV can differ, since a flatter band nearby can outweigh that state.", "The rest of the states lies in shells that aren't named, such as most elements' outer s, or in no orbital, as between the atoms. Most metals' empty p shells aren't projected on, so their neighbours' counts and shares take in part of that weight.", "The empty d shell of Ba is projected on for the shares, and not for the counts.", "The d shells of Ba and Lu are wide enough to take in part of the neighbours' states, so their weight in the filled states can be too high.", "r²SCAN puts Lu's filled 4f levels too high, so their centre is too shallow, and their share of the highest filled states can be too high.", "These states are calculated without spin–orbit coupling, which would split Ba 5p and Lu 4f.", "The remaining notes are on the crystal's structure and ground state.", "In a wide-gap oxide of Ti, V, Nb, Ta, Mo or W, the gap in r²SCAN is typically 0 to 15% below the measured edge of absorption, by our tests."], "values": {"filled_shells": {"Ba 5p": {"electrons_per_atom": 5.9, "centre_eV": -10.73, "lower_mark_eV": -11.0, "upper_mark_eV": -9.9}, "Lu 5d": {"electrons_per_atom": 1.3, "centre_eV": -2.5, "lower_mark_eV": -6.3, "upper_mark_eV": -1.2}, "Lu 4f": {"electrons_per_atom": 14.0, "centre_eV": -1.35, "lower_mark_eV": -1.8, "upper_mark_eV": -0.7}, "Nb 4d": {"electrons_per_atom": 2.6, "centre_eV": -3.33, "lower_mark_eV": -4.2, "upper_mark_eV": -2.5}, "O 2p": {"electrons_per_atom": 5.1, "centre_eV": -1.8, "lower_mark_eV": -3.6, "upper_mark_eV": -0.4}}, "shares_within_0.3_eV_of_the_valence_band_top_percent": {"O 2p": 84, "Lu 4f": 12, "Ba 5d": 1, "the rest": 2}, "shares_within_0.3_eV_of_the_conduction_band_bottom_percent": {"Nb 4d": 63, "Lu 5d": 18, "O 2p": 10, "Ba 5d": 7, "the rest": 2}, "shares_of_the_highest_filled_state_percent": {"O 2p": 80, "Lu 4f": 17, "the rest": 2}, "shares_of_the_lowest_empty_state_percent": {"Nb 4d": 57, "Lu 5d": 24, "O 2p": 10, "Ba 5d": 9, "the rest": 2}}, "structure": {"cell": {"a": 8.386}, "sites": [["Ba", "8c", 0.25, 0.25, 0.25], ["Lu", "4a", 0, 0, 0], ["Nb", "4b", 0.5, 0.5, 0.5], ["O", "24e", 0.2619, 0, 0]], "relaxed_in": "r²SCAN", "starting_structure": "a calculated one from the Materials Project"}, "ground_state": {"method": "r²SCAN", "program": "our DFT code", "energy_above_hull_meV_per_atom": 0, "magnetic_order": "none"}, "notes_on_the_results": {"notes": ["The highest energy at which Ba 5p holds most of the states is −10.49 eV, and the next band begins 6.05 eV above that."]}, "run_times": {"this_property": ["Our DFT code, r²SCAN single point with density of states, 2 runs (10 atoms, 5×5×5 k-mesh, 12×12×12 k-mesh for the density of states): 7 s each on 16 vCPUs (AMD EPYC).", "Of these, the runs added for the analysis of the shells (methods run: r²SCAN) used 1.9 vCPU-minutes.", "Of these, the runs added for the analysis of the band edges (methods run: r²SCAN) used 1.9 vCPU-minutes.", "A calculation may also rest on runs that weren't added for it."]}}